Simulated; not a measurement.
{"formula": "LiGdMnO3", "space_group": "Cmcm", "property": "phonon spectrum", "method": {"name": "harmonic phonons by finite displacements in r²SCAN+U", "program": "Our DFT code for the forces and phonopy 4.13 for the interpolation, with our own scripts for the force constants and sums", "known_error": "In our tests of r²SCAN, 11 of 136 crystals with a measured structure had an imaginary mode, and in 7 crystals whose lowest mode was at 20i to 73i cm⁻¹, VASP's lay within 9 cm⁻¹ of it."}, "notes": ["The force constants are from frozen waves at 6 distinct wavevectors, on a superlattice that is at least 6 Å across.", "The zone's boundary is listed only where a wave doubles the cell.", "The forces are those of its calculated ferrimagnetic order at 0 K.", "The dispersion's lines are in the reciprocal axes of the conventional cell, and run from Γ up to the wave that doubles the primitive cell. A point with * is interpolated, which is least sure for the lowest branches, and can make a real mode imaginary. On a superlattice under 10 Å across, a low mode with * can be off by half or more, as one was in our test of HfVGe. Without the LO–TO splitting, its longitudinal modes may be too low at ζ = 0, and any interpolated point is less sure.", "A negative frequency is an imaginary one.", "Wavevectors q are in the reciprocal axes of the conventional cell. After ≡ comes the shortest equivalent one.", "The remaining notes are on the crystal's structure and ground state.", "In our tests on oxides, the gap in r²SCAN with a U missed measured ones by 0.5 eV on average, and was about as often too wide as too narrow.", "r²SCAN+U can choose the wrong magnetic order, or give one to a crystal that really has none."], "caution": "Some of these results are doubtful; see the notes after them.", "values": {"has_imaginary_modes": true, "most_imaginary_frequency_cm-1": -207, "most_imaginary_at": "q = (1, 0, 0) ≡ (0, 1, 0)", "highest_frequency_cm-1": 643, "optical_frequencies_at_gamma_cm-1": [-182, -176, -100, -89, -87, -24, 76, 76, 97, 100, 106, 154, 165, 177, 220, 233, 234, 257, 258, 266, 285, 288, 358, 363, 380, 387, 400, 446, 458, 506, 512, 587, 612], "frequencies_at_zone_boundary_cm-1": {"q = (1, 0, 0) ≡ (0, 1, 0)": [-207, -152, -124, -35, 39, 40, 62, 70, 80, 82, 86, 94, 101, 106, 157, 163, 167, 201, 229, 261, 264, 277, 278, 301, 349, 359, 380, 392, 402, 437, 440, 461, 512, 579, 597, 610], "q = (1/2, 1/2, 0)": [-188, -161, -123, -107, -81, -34, 24, 62, 64, 104, 109, 125, 134, 153, 154, 214, 217, 243, 256, 259, 263, 304, 310, 359, 362, 370, 383, 419, 434, 435, 444, 446, 469, 510, 511, 643], "q = (1/2, 1/2, 1/2)": [-115, -115, -91, -91, -39, -39, 60, 60, 104, 104, 136, 136, 152, 152, 188, 188, 221, 221, 242, 242, 286, 286, 340, 340, 363, 363, 401, 401, 435, 435, 457, 457, 508, 508, 552, 552], "q = (0, 0, 1/2)": [-100, -100, -79, -79, 17, 17, 64, 64, 104, 104, 121, 121, 154, 154, 183, 183, 186, 186, 243, 243, 269, 269, 271, 271, 329, 329, 363, 363, 452, 452, 462, 462, 538, 538, 604, 604], "q = (1, 0, 1/2) ≡ (0, 1, 1/2)": [-45, -45, -43, -43, 25, 25, 70, 70, 82, 82, 95, 95, 165, 165, 177, 177, 181, 181, 232, 232, 265, 265, 267, 267, 357, 357, 381, 381, 443, 443, 462, 462, 539, 539, 608, 608]}, "dispersion_cm-1": {"(ζ, 0, 0)": {"ζ = 0": [-182, -176, -100, -89, -87, -24, 0, 0, 0, 76, 76, 97, 100, 106, 154, 165, 177, 220, 233, 234, 257, 258, 266, 285, 288, 358, 363, 380, 387, 400, 446, 458, 506, 512, 587, 612], "ζ = 1/2*": [-188, -162, -116, -113, -80, -18, -13, 47, 65, 93, 109, 129, 134, 153, 156, 218, 223, 241, 244, 268, 276, 294, 320, 337, 364, 379, 384, 412, 422, 441, 444, 454, 468, 506, 517, 643], "ζ = 1": [-207, -152, -124, -35, 39, 40, 62, 70, 80, 82, 86, 94, 101, 106, 157, 163, 167, 201, 229, 261, 264, 277, 278, 301, 349, 359, 380, 392, 402, 437, 440, 461, 512, 579, 597, 610]}, "(0, ζ, 0)": {"ζ = 0": [-182, -176, -100, -89, -87, -24, 0, 0, 0, 76, 76, 97, 100, 106, 154, 165, 177, 220, 233, 234, 257, 258, 266, 285, 288, 358, 363, 380, 387, 400, 446, 458, 506, 512, 587, 612], "ζ = 1/2*": [-199, -160, -116, -68, -49, 25, 44, 58, 59, 76, 80, 96, 97, 106, 161, 171, 173, 216, 225, 242, 258, 272, 283, 315, 316, 346, 380, 385, 401, 401, 450, 452, 512, 521, 608, 611], "ζ = 1": [-207, -152, -124, -35, 39, 40, 62, 70, 80, 82, 86, 94, 101, 106, 157, 163, 167, 201, 229, 261, 264, 277, 278, 301, 349, 359, 380, 392, 402, 437, 440, 461, 512, 579, 597, 610]}, "(0, 0, ζ)": {"ζ = 0": [-182, -176, -100, -89, -87, -24, 0, 0, 0, 76, 76, 97, 100, 106, 154, 165, 177, 220, 233, 234, 257, 258, 266, 285, 288, 358, 363, 380, 387, 400, 446, 458, 506, 512, 587, 612], "ζ = 1/4*": [-137, -106, -93, -87, -54, 40, 72, 73, 78, 89, 101, 106, 109, 156, 166, 172, 183, 208, 215, 238, 257, 260, 264, 281, 283, 352, 362, 381, 419, 436, 463, 463, 499, 521, 584, 627], "ζ = 1/2": [-100, -100, -79, -79, 17, 17, 64, 64, 104, 104, 121, 121, 154, 154, 183, 183, 186, 186, 243, 243, 269, 269, 271, 271, 329, 329, 363, 363, 452, 452, 462, 462, 538, 538, 604, 604]}}, "density_of_states": {"bin_width_cm-1": 40, "percent_of_modes": [2, 5, 10, 9, 7, 7, 7, 6, 5, 7, 5, 6, 6, 2, 3, 1, 0], "percent_imaginary": 13.0}, "mean_frequency_cm-1": null, "zero_point_energy_meV_per_atom": null, "vibrational_entropy_J_per_K_mol_atoms": null, "isochoric_heat_capacity_J_per_K_mol_atoms": null}, "structure": {"cell": {"a": 3.35, "b": 13.89, "c": 6.185}, "sites": [["Li", "4c", 0, 0.35, 0.25], ["Gd", "4a", 0, 0, 0], ["Mn", "4c", 0, 0.7019, 0.25], ["O", "4c", 0, 0.4911, 0.25], ["O", "8f", 0, 0.1629, 0.4972]], "relaxed_in": "r²SCAN+U (U = 1.7 eV on Mn)", "starting_structure": "a calculated one from the Open Quantum Materials Database"}, "ground_state": {"method": "r²SCAN+U", "program": "our DFT code", "energy_above_hull_meV_per_atom": 299, "magnetic_order": "ferrimagnetic", "kind_of_order_is_decided_in_this_method": false}, "notes_on_the_results": {"notes": ["With so small a gap the electrons are smeared by 0.15 eV, as a metal's are, which can put some of them across it.", "The band gap in r²SCAN+U is too small for Born charges, so the LO–TO splitting is left out near Γ, and the top of each band of modes may be too low. So may the highest frequency, and any gap between the bands may be too wide or not be real.", "There are imaginary modes at 6 of the 6 wavevectors that were calculated. The lowest calculated mode is 207i cm⁻¹ at the zone-boundary point q = (1, 0, 0) ≡ (0, 1, 0). It has 91% of its kinetic energy on O, and moves the atoms mostly along c. O moves furthest. So the crystal would distort at 0 K, unless zero-point motion prevents it. Heat can make such a structure stable, which harmonic phonons can't show.", "The sums over the modes don't count as values, since they need every mode to be real. With every imaginary mode, which is 13.0% of all, taken as a real one of the same size, the sums over the zone give a mean frequency of 258 cm⁻¹, a zero-point energy of 47.9 meV per atom, and at 298 K an entropy of 27.7 and a heat capacity of 21.3 J/(K·mol of atoms).", "The remaining notes are on the crystal's structure and ground state.", "The magnetic order is undecided, since the lowest states are too close to rank with confidence.", "The gap depends on the order: in r²SCAN+U and on the same k-points, another state, with opposed spins and no net moment, has a gap that is 0.37 eV wider."]}, "run_times": {"this_property": ["Our DFT code, r²SCAN+U single point, 55 runs (spin-polarised): from 18 s (12 atoms, 480 k-points) to 3.5 min (24 atoms, 240 k-points) on 16 vCPUs, summing to 1.7 h.", "phonopy, phonon spectrum and thermal properties from given force constants (12 atoms): 3 s on 4 vCPUs (Intel Xeon).", "phonopy, phonon density of states from given force constants (12 atoms): 2 s on 4 vCPUs (Intel Xeon).", "phonopy, phonon dispersion from given force constants (12 atoms): 1 s on 4 vCPUs (Intel Xeon).", "Together these used 27 vCPU-hours."]}}